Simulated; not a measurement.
{"formula": "LaYNi2Ge2", "space_group": "P-3m1", "property": "plasma frequency and Fermi velocity", "method": {"name": "r²SCAN", "program": "The DFT code and BoltzTraP2 26.3.1", "known_error": "In our tests on 28 metals, its plasma frequencies missed the measured ones by 13% in the median and were mostly too high, most of all in the magnets Fe and FeSn, at 1.7 and 2.6 times the measured."}, "notes": ["BoltzTraP2 interpolated the bands from 564 irreducible k-points. The sums over the Fermi surface are at 300 K, without spin–orbit coupling. The plasma frequency is Drude's, unscreened. All electrons are taken to have one mean free path λ, which isn't calculated. Correlations that make electrons heavier are left out."], "structure": {"cell": {"a": 4.106, "c": 8.168}, "sites": [["La", "1a", 0, 0, 0], ["Y", "1b", 0, 0, 0.5], ["Ni", "2d", "1/3", "2/3", 0.2681], ["Ge", "2d", "1/3", "2/3", 0.7355]], "relaxed_in": "r²SCAN", "starting_structure": "a calculated one from the Alexandria database"}, "values": {"plasma_frequency_eV": 4.08, "rms_fermi_velocity_1e5_m_per_s": 3.75, "resistivity_times_mean_free_path_1e-16_ohm_m2": 12.8, "lowest_plasma_frequency_eV": 2.96, "highest_plasma_frequency_eV": 4.54, "resistivity_times_mean_free_path_along_best_axis_1e-16_ohm_m2": 11.6, "resistivity_times_mean_free_path_along_worst_axis_1e-16_ohm_m2": 16.3}, "ground_state": {"method": "r²SCAN", "program": "dft", "energy_above_hull_meV_per_atom": 26, "magnetic_order": "none"}, "notes_on_the_results": {"notes": ["The plasma frequency is 4.54 eV in the ab plane and 2.96 along c, with a root mean square of 4.08. On their own k-mesh, these sums have 0.90 states per eV and atom at the Fermi level.", "The resistivity times λ is 11.6 × 10⁻¹⁶ Ω m² in the ab plane and 16.3 along c, with a harmonic mean of 12.8."]}, "run_times": {"this_property": ["r²SCAN single point with band energies, 2 runs (6 atoms, 450 k-points): 11 s (bands at 84 k-points) and 15 s (bands at 198 k-points) on 4 vCPUs (AMD EPYC).", "r²SCAN single point with band energies, 3 runs (6 atoms, 450 k-points): from 8 s (bands at 320 k-points) to 14 s (bands at 564 k-points) on 16 vCPUs (AMD EPYC), summing to 34 s.", "BoltzTraP2, band interpolation and Boltzmann transport, 3 runs (6 atoms, 6 bands): from 4 s (84 irreducible k-points) to 7 s (564 irreducible k-points) on 4 vCPUs (AMD EPYC), summing to 15 s.", "Together these used 12 vCPU-minutes."]}}